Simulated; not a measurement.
{"formula": "AlSn4", "space_group": "P2/c", "property": "plasma frequency and Fermi velocity", "method": {"name": "r²SCAN", "program": "The DFT code and BoltzTraP2 26.3.1", "known_error": "In our tests on 28 metals, its plasma frequencies missed the measured ones by 13% in the median and were mostly too high, most of all in the magnets Fe and FeSn, at 1.7 and 2.6 times the measured."}, "notes": ["BoltzTraP2 interpolated the bands from 12990 irreducible k-points. The sums over the Fermi surface are at 300 K, without spin–orbit coupling. The plasma frequency is Drude's, unscreened. All electrons are taken to have one mean free path λ, which isn't calculated. Correlations that make electrons heavier are left out.", "The remaining notes are on the crystal's structure and ground state.", "r²SCAN puts grey tin, the reference for Sn, about 0.1 eV per atom too far below white tin, the metal (against the real difference in Mehl et al., arXiv:2010.07168). So a metal's formation energy can be about 0.1 eV too high for each Sn atom, as our fit to measured intermetallics also finds, with a wide scatter. That changes its energy above the hull only where elemental Sn is a competing phase."], "caution": "The crystal's structure or ground state is in some doubt; see the notes after the results.", "structure": {"cell": {"a": 6.913, "b": 6.448, "c": 6.478, "beta": 114.96}, "sites": [["Al", "2e", 0, 0.2309, 0.25], ["Sn", "4g", 0.2618, 0.4461, 0.6699], ["Sn", "4g", 0.2939, 0.084, 0.0158]], "relaxed_in": "r²SCAN", "starting_structure": "a calculated one from the Alexandria database"}, "values": {"plasma_frequency_eV": 6.25, "rms_fermi_velocity_1e5_m_per_s": 9.18, "resistivity_times_mean_free_path_1e-16_ohm_m2": 12.5, "lowest_plasma_frequency_eV": 5.75, "highest_plasma_frequency_eV": 6.78, "resistivity_times_mean_free_path_along_best_axis_1e-16_ohm_m2": 10.7, "resistivity_times_mean_free_path_along_worst_axis_1e-16_ohm_m2": 14.7}, "ground_state": {"method": "r²SCAN", "program": "dft", "energy_above_hull_meV_per_atom": 199, "magnetic_order": "none"}, "notes_on_the_results": {"notes": ["The plasma frequency is 6.78 eV at 2° from the normal to the ab plane, 6.16 at 2° from a and 5.75 along b, with a root mean square of 6.25. On their own k-mesh, these sums have 0.46 states per eV and atom at the Fermi level.", "The resistivity times λ is 10.7 × 10⁻¹⁶ Ω m² normal to the ab plane, 12.9 along a and 14.7 along b, with a harmonic mean of 12.5.", "The remaining notes are on the crystal's structure and ground state.", "Started from a learned potential's guess instead, DFT relaxes the crystal into another form, with space group C2/m and 27.42 Å³ per atom, which is 18 meV per atom lower, and which the energy above the hull doesn't count."]}, "run_times": {"this_property": ["r²SCAN single point with band energies, 18 runs (10 atoms, 180 k-points): from 14 s (bands at 92 k-points) to 1.9 min (bands at 1,610 k-points) on 16 vCPUs (Intel Xeon), summing to 15 min.", "BoltzTraP2, band interpolation and Boltzmann transport, 4 runs (10 atoms, 7 bands): from 8 s (92 irreducible k-points) to 19 s (1,596 irreducible k-points) on 4 vCPUs (AMD EPYC), summing to 48 s.", "BoltzTraP2, band interpolation and Boltzmann transport, 2 runs (10 atoms, 7 bands): 64 s (4,828 irreducible k-points) and 9.4 min (12,990 irreducible k-points) on 32 vCPUs (AMD EPYC).", "Together these used 9.6 vCPU-hours."]}}